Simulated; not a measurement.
{"formula": "Nb2Fe6B", "space_group": "I4/mmm", "property": "Bader charges", "method": {"name": "r²SCAN, with Bader's analysis of the density", "program": "our DFT code", "known_error": "In our tests on over 100 crystals, our DFT code's and VASP's mean charges of an element differed by 0.01 e in the median, and by about 0.3 e at most, in perchlorates, where our DFT code's match a calculation with all the electrons."}, "notes": ["Sites are numbered by element in the order of the structure's list, and are given only where an element's atoms differ by 0.05 e or more.", "A Bader charge is not an oxidation state: in a salt it's usually smaller, and in an alloy it also counts how the atoms share the space.", "Our own script averages the atoms' charges, and gives any maximum of the density on a bond between two like atoms of a non-metal or metalloid to those atoms.", "Electrons between the atoms, as in an electride, count as an atom's unless the density has a maximum there.", "The remaining notes are on the crystal's structure and ground state.", "r²SCAN can give a metal moments that are too large, or that the real one lacks, and can choose the wrong order."], "values": {"mean_charges_e": {"Nb": 1.01, "Fe": -0.21, "B": -0.78}, "charges_of_unlike_sites_e": {"Fe1": -0.17, "Fe2": -0.23}, "mean_basin_volumes_Å3": {"Nb": 13.7, "Fe": 12.1, "B": 8.3}}, "structure": {"cell": {"a": 5.222, "c": 7.952}, "sites": [["Nb", "4d", 0, 0.5, 0.25], ["Fe", "4e", 0, 0, 0.2548], ["Fe", "8h", 0.2657, 0.2657, 0], ["B", "2a", 0, 0, 0]], "relaxed_in": "r²SCAN", "starting_structure": "a calculated one from the Alexandria database"}, "ground_state": {"method": "r²SCAN", "program": "our DFT code", "energy_above_hull_meV_per_atom": 312, "magnetic_order": "antiferromagnetic"}, "notes_on_the_results": {"notes": ["The remaining notes are on the crystal's structure and ground state.", "The crystal's relaxation began in space group Fm-3m with 9 atoms in the primitive cell, and didn't keep that symmetry."]}, "run_times": {"this_property": ["Our DFT code, r²SCAN single point with Bader charges (18 atoms, 392 k-points, spin-polarised): 58 s on 16 vCPUs (Intel Xeon)."]}}